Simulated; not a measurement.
{"material": "amorphous SiO₂/largely crystalline HfO₂ with an oxide layer of 50% Pa and 50% Ta, at 3.6×10¹⁴ cations/cm²", "family": "thinner and thicker dipole layers between amorphous silica and largely crystalline hafnia", "design": {"dopant": "Ta", "codopant": "Pa", "share": 50, "cations": 4}, "added_cations_1e14_per_cm2": {"Pa": 1.81, "Ta": 1.81}, "method": "Learned potentials made this structure. NEP89 quenched the two films, and PET-MAD relaxed them, and then, with every mass set to 25 u, melted the middle of the stack at 5000 K, held it at 3200 K for 4.5 ps, cooled it to 1400 K in 9 ps and then to 100 K, and relaxed it. r²SCAN at 500 eV (PAW, Γ point, dipole correction) then relaxed it for up to 12 steps, towards 0.12 eV/Å. Atoms tagged 0 stayed where the potentials put them, and those tagged 2 moved as one body. The undoped stacks' and crystalline oxides' values were calculated beforehand in the DFT code, with the same PAW files. A threshold shift is the vacuum step of a blank, which is the same stack with a layer of HfO₂, less this stack's. The blank's layer has as many cations as this one. What HSE06 adds to the blank is taken from a blank with eight. No cell was tested for whether bonds still join the silica to the hafnia.", "check_against_measurements": "At this dose the method failed its check. With La, Al and Y, mean shifts from the blank were 0.165 V off, where predicting no shift gives 0.166, though the three came out in the measured order. From the stack with no layer, which wasn't the check's zero, they were 0.05 V off. The measured values were interpolated or scaled from other doses, and the other elements and quantities are unchecked at this one. No measured shift was compared for Pa. Measured with Ta alone, in other stacks: about +0.1 V from a cap of unknown dose (Sato et al., VLSI Symposium 2008).", "limits": "There is no silicon channel, gate metal or fixed charge, and the layer was put at the interface by hand. The potentials have no explicit long-range electrostatics. PET-MAD's energies favour large dipoles more than r²SCAN's do, so it probably exaggerates differences between layers. The slab's free faces can set its gap. The melt's height is fixed by an assumed volume for each oxide, which the added thickness mostly repeats.", "note": "This is one small glass. Its step scatters from glass to glass by 0.6 to 1.2 V, depending on the layer, so only the mean of many is a prediction. A state's shares are as the DFT code divides it among the atoms, and another division would give other shares.", "zero_of_the_shifts": "The blank only adds HfO₂ to HfO₂, which should shift nothing, yet its vacuum step lies 0.21 ± 0.05 V from that of the stack with no layer, for an unknown cause. So the zero of these shifts is unsure by about that much, and those from the blank were mostly more negative than the measured ones.", "threshold_shift_of_all_cells_V": {"mean": -0.216, "standard_error": 0.064, "cells": 125, "mean_from_the_stack_with_no_layer": -0.003}, "r2SCAN": {"vacuum_step_hafnia_less_silica_eV": -1.135, "slab_gap_eV": 2.946, "highest_filled_state_shares": {"Si": 0.0, "O": 0.96, "Hf": 0.04, "Pa": 0.0, "Ta": 0.0}, "lowest_empty_state_shares": {"Si": 0.0, "O": 0.11, "Hf": 0.0, "Pa": 0.88, "Ta": 0.0}, "threshold_shift_V": -0.212, "largest_force_left_eV_per_angstrom": 0.064, "dopants": {"Pa": {"effective_coordination_number": 5.72, "oxygen_bond_angstrom": 2.19, "share_of_its_oxygens_on_Si": 0.09, "share_of_its_oxygens_on_Hf": 0.82}, "Ta": {"effective_coordination_number": 4.62, "oxygen_bond_angstrom": 1.922, "share_of_its_oxygens_on_Si": 0.2, "share_of_its_oxygens_on_Hf": 0.6}}, "Si_O_Si_bridges": 44, "oxygens_on_one_Si": 8, "O_O_bonds": 0}, "structure_from_the_learned_potentials": {"cell_angstrom": [10.5, 10.5, 28.0], "elements": "Si O Si O O Si Si O Si O O O O Si O Si O O O O Si O Si O O Si Si Si O O O O Si O O Si O O O Si O O O Si O Si O O O O O O O Si Si O O O O O O O Si Si Si O Si O O Si O O Hf Hf Hf Hf Hf O O O Hf Hf O Hf Hf O O O O O O Hf O O O O O O Hf Hf O Hf O O O O O O Hf O O O Hf O Hf O Hf Hf O O O O O Hf O Hf O O O O O Hf Hf O Hf Hf O O O O O O O O Pa O Pa O O O O O O Ta O Ta O O", "tags": "11110010100100000000010111100001010100101010001010110011000111111111001122212222211122112112121211111212111212122212112122121212122112212111212211111111111111", "positions_angstrom": [[7.118, 4.777, 8.949], [4.797, 3.38, 12.303], [2.042, 2.028, 13.375], [4.503, 9.313, 17.413], [0.617, 8.298, 5.641], [5.634, 7.336, 8.321], [5.49, 4.442, 11.354], [6.863, 6.361, 8.771], [8.804, 8.481, 12.53], [8.092, 10.269, 7.717], [0.619, 5.64, 5.776], [5.13, 8.066, 9.674], [3.835, 1.949, 5.15], [0.667, 4.243, 6.606], [4.625, 6.351, 7.495], [8.202, 0.136, 6.122], [4.425, 3.103, 7.392], [7.179, 9.641, 5.31], [0.771, 4.534, 8.205], [8.822, 2.155, 8.351], [4.677, 1.736, 8.23], [5.824, 4.192, 9.779], [8.435, 2.931, 6.984], [2.796, 8.923, 9.044], [9.394, 4.993, 12.329], [3.024, 6.365, 11.516], [3.026, 1.113, 10.601], [1.352, 7.004, 6.236], [7.817, 1.752, 5.999], [5.42, 7.312, 5.149], [9.778, 3.491, 6.284], [0.326, 8.888, 10.064], [3.579, 0.453, 5.793], [8.943, 2.454, 11.619], [2.006, 3.444, 6.174], [3.852, 8.845, 10.268], [9.753, 10.49, 5.642], [1.272, 7.04, 7.87], [3.202, 7.968, 11.449], [5.799, 8.831, 5.715], [4.013, 10.328, 10.903], [2.869, 7.014, 5.688], [3.419, 2.025, 14.272], [7.788, 0.97, 8.765], [6.238, 1.427, 8.554], [0.658, 9.84, 6.138], [8.428, 4.416, 9.835], [2.009, 0.063, 5.584], [10.318, 6.321, 9.901], [0.725, 9.852, 7.747], [7.844, 0.57, 10.341], [7.175, 1.39, 13.086], [3.978, 0.544, 7.371], [3.627, 3.347, 5.996], [10.032, 7.666, 10.7], [1.668, 0.609, 9.864], [5.976, 8.555, 7.308], [4.214, 4.76, 5.397], [7.401, 4.099, 7.507], [0.39, 8.664, 14.608], [8.466, 8.017, 10.963], [3.882, 2.026, 9.6], [8.56, 4.022, 11.395], [1.112, 5.897, 9.03], [8.198, 0.994, 11.887], [4.537, 5.76, 11.541], [1.377, 9.69, 9.17], [10.373, 7.751, 12.344], [4.566, 9.791, 5.232], [4.319, 6.324, 5.892], [8.892, 10.108, 12.49], [2.317, 5.812, 10.127], [6.884, 4.405, 21.319], [9.471, 2.651, 22.418], [4.221, 9.654, 22.411], [3.69, 2.613, 19.093], [9.473, 9.651, 22.415], [8.324, 0.905, 22.843], [5.475, 6.152, 20.835], [2.753, 6.154, 21.03], [1.637, 4.404, 21.322], [2.808, 4.979, 17.144], [8.053, 7.569, 13.596], [0.721, 2.663, 18.231], [9.47, 6.15, 22.417], [5.515, 4.407, 22.794], [0.866, 4.455, 16.789], [1.996, 4.092, 19.142], [0.265, 7.906, 22.784], [9.465, 7.644, 18.928], [4.782, 1.168, 18.231], [1.638, 7.905, 21.314], [10.06, 5.8, 14.734], [8.323, 4.404, 22.846], [0.388, 9.596, 17.301], [0.264, 4.4, 22.792], [7.731, 2.261, 16.834], [5.669, 2.707, 15.426], [10.474, 3.673, 15.167], [8.053, 5.507, 13.821], [1.971, 1.281, 19.174], [6.886, 7.899, 21.316], [2.151, 6.217, 12.889], [2.75, 2.656, 21.034], [0.313, 1.987, 16.285], [8.52, 3.555, 14.638], [1.936, 6.901, 15.868], [0.226, 2.646, 20.836], [8.067, 2.544, 18.68], [8.005, 6.15, 21.024], [3.898, 6.672, 17.717], [5.472, 2.662, 20.834], [6.888, 0.904, 21.316], [2.75, 9.655, 21.022], [9.558, 9.619, 18.759], [5.514, 0.906, 22.783], [6.077, 9.768, 18.588], [0.318, 0.055, 15.399], [8.324, 7.897, 22.843], [9.569, 4.005, 18.598], [8.0, 2.656, 21.029], [3.074, 7.908, 22.841], [6.965, 0.98, 19.333], [4.221, 2.656, 22.42], [7.858, 9.624, 17.812], [1.635, 0.904, 21.316], [9.67, 1.3, 18.759], [3.074, 0.903, 22.842], [8.884, 0.45, 15.121], [0.223, 9.655, 20.83], [5.515, 7.905, 22.787], [5.64, 6.027, 18.569], [4.785, 3.97, 14.24], [3.074, 4.408, 22.851], [4.222, 6.155, 22.42], [8.74, 5.853, 18.839], [5.473, 9.65, 20.827], [6.376, 7.861, 19.267], [6.187, 5.323, 14.363], [7.062, 4.442, 19.294], [0.23, 6.15, 20.837], [3.424, 4.756, 15.343], [0.264, 0.899, 22.79], [7.997, 9.652, 21.034], [4.185, 1.116, 16.138], [1.814, 7.954, 19.16], [2.477, 8.582, 17.438], [2.512, 1.962, 11.839], [2.488, 10.231, 15.939], [7.335, 6.121, 17.507], [1.086, 0.802, 13.747], [7.053, 4.569, 11.988], [1.244, 3.398, 13.713], [7.392, 1.558, 15.066], [4.523, 4.296, 18.328], [0.958, 6.963, 14.26], [2.873, 2.669, 17.166], [6.075, 0.25, 15.524]]}, "structure_after_r2SCAN": {"cell_angstrom": [10.5, 10.5, 28.0], "elements": "Si O Si O O Si Si O Si O O O O Si O Si O O O O Si O Si O O Si Si Si O O O O Si O O Si O O O Si O O O Si O Si O O O O O O O Si Si O O O O O O O Si Si Si O Si O O Si O O Hf Hf Hf Hf Hf O O O Hf Hf O Hf Hf O O O O O O Hf O O O O O O Hf Hf O Hf O O O O O O Hf O O O Hf O Hf O Hf Hf O O O O O Hf O Hf O O O O O Hf Hf O Hf Hf O O O O O O O O Pa O Pa O O O O O O Ta O Ta O O", "tags": "11110010100100000000010111100001010100101010001010110011000111111111001122212222211122112112121211111212111212122212112122121212122112212111212211111111111111", "positions_angstrom": [[7.108, 4.773, 8.95], [4.806, 3.247, 12.243], [2.007, 1.899, 13.387], [4.467, 9.22, 17.414], [0.617, 8.298, 5.641], [5.634, 7.336, 8.321], [5.466, 4.367, 11.342], [6.863, 6.361, 8.771], [8.72, 8.391, 12.514], [8.092, 10.269, 7.717], [0.619, 5.64, 5.776], [5.117, 8.049, 9.676], [3.835, 1.949, 5.15], [0.667, 4.243, 6.606], [4.625, 6.351, 7.495], [8.202, 0.136, 6.122], [4.425, 3.103, 7.392], [7.179, 9.641, 5.31], [0.771, 4.534, 8.205], [8.822, 2.155, 8.351], [4.677, 1.736, 8.23], [5.805, 4.185, 9.761], [8.435, 2.931, 6.984], [2.761, 8.874, 9.088], [9.37, 4.922, 12.332], [3.0, 6.306, 11.523], [3.018, 1.084, 10.603], [1.352, 7.004, 6.236], [7.817, 1.752, 5.999], [5.42, 7.312, 5.149], [9.778, 3.491, 6.284], [0.284, 8.882, 10.072], [3.579, 0.453, 5.793], [8.889, 2.388, 11.632], [2.006, 3.444, 6.174], [3.833, 8.802, 10.296], [9.753, 10.49, 5.642], [1.272, 7.04, 7.87], [3.224, 7.905, 11.484], [5.799, 8.831, 5.715], [3.987, 10.29, 10.918], [2.869, 7.014, 5.688], [3.38, 1.918, 14.289], [7.788, 0.97, 8.765], [6.238, 1.427, 8.554], [0.658, 9.84, 6.138], [8.407, 4.386, 9.839], [2.009, 0.063, 5.584], [10.304, 6.307, 9.89], [0.725, 9.852, 7.747], [7.817, 0.534, 10.332], [7.113, 1.32, 13.1], [3.978, 0.544, 7.371], [3.627, 3.347, 5.996], [9.994, 7.644, 10.688], [1.664, 0.59, 9.853], [5.976, 8.555, 7.308], [4.214, 4.76, 5.397], [7.401, 4.099, 7.507], [0.308, 8.537, 14.641], [8.419, 7.96, 10.932], [3.884, 1.998, 9.609], [8.534, 3.959, 11.39], [1.104, 5.896, 9.024], [8.137, 0.928, 11.895], [4.493, 5.66, 11.582], [1.354, 9.667, 9.18], [10.308, 7.697, 12.339], [4.566, 9.791, 5.232], [4.319, 6.324, 5.892], [8.79, 10.018, 12.486], [2.311, 5.799, 10.114], [6.909, 4.287, 21.31], [9.496, 2.534, 22.408], [4.246, 9.536, 22.401], [3.734, 2.484, 19.1], [9.499, 9.534, 22.406], [8.35, 0.787, 22.834], [5.5, 6.035, 20.825], [2.778, 6.036, 21.021], [1.662, 4.287, 21.312], [2.839, 4.78, 17.12], [7.979, 7.449, 13.56], [0.739, 2.529, 18.25], [9.496, 6.033, 22.408], [5.54, 4.29, 22.785], [0.887, 4.316, 16.789], [2.031, 3.955, 19.134], [0.29, 7.789, 22.774], [9.463, 7.526, 18.97], [4.811, 1.056, 18.204], [1.663, 7.787, 21.304], [10.016, 5.664, 14.755], [8.348, 4.287, 22.836], [0.416, 9.458, 17.298], [0.289, 4.282, 22.782], [7.761, 2.202, 16.831], [5.617, 2.548, 15.42], [10.426, 3.541, 15.208], [8.007, 5.388, 13.823], [2.0, 1.165, 19.174], [6.912, 7.782, 21.306], [2.086, 6.125, 12.862], [2.776, 2.539, 21.024], [0.346, 1.852, 16.292], [8.478, 3.43, 14.63], [1.897, 6.763, 15.812], [0.251, 2.529, 20.826], [8.082, 2.429, 18.685], [8.03, 6.033, 21.014], [3.892, 6.529, 17.666], [5.497, 2.545, 20.825], [6.913, 0.787, 21.306], [2.775, 9.537, 21.013], [9.601, 9.492, 18.764], [5.539, 0.788, 22.773], [6.098, 9.662, 18.56], [0.328, -0.067, 15.421], [8.35, 7.78, 22.834], [9.603, 3.885, 18.603], [8.025, 2.538, 21.02], [3.099, 7.79, 22.831], [6.981, 0.866, 19.321], [4.246, 2.538, 22.411], [7.895, 9.515, 17.826], [1.66, 0.786, 21.307], [9.684, 1.18, 18.758], [3.099, 0.785, 22.832], [8.915, 0.406, 15.088], [0.248, 9.538, 20.821], [5.54, 7.787, 22.777], [5.658, 5.914, 18.55], [4.755, 3.802, 14.196], [3.099, 4.29, 22.842], [4.248, 6.037, 22.41], [8.761, 5.728, 18.844], [5.498, 9.532, 20.818], [6.361, 7.751, 19.244], [6.147, 5.158, 14.353], [7.086, 4.329, 19.283], [0.255, 6.032, 20.827], [3.419, 4.624, 15.301], [0.29, 0.782, 22.78], [8.022, 9.534, 21.024], [4.189, 0.947, 16.125], [1.855, 7.893, 19.147], [2.517, 8.365, 17.369], [2.485, 1.907, 11.852], [2.504, 10.083, 15.926], [7.361, 6.001, 17.502], [1.11, 0.624, 13.739], [7.025, 4.502, 11.982], [1.152, 3.234, 13.738], [7.396, 1.47, 15.078], [4.55, 4.177, 18.343], [0.881, 6.851, 14.233], [2.933, 2.541, 17.161], [6.125, 0.137, 15.607]]}, "run_times": ["melt and quench of 2 cells with the learned potential PET-MAD, 64 runs (158 atoms): 1,996 to 6,061 s each on 4 vCPUs (AMD EPYC, Intel Xeon).", "r²SCAN relaxation, 128 runs (158 atoms): 222 to 3,724 s each on 16 vCPUs (AMD EPYC, Intel Xeon).", "HSE06 single point, 4 runs (158 atoms): 370 to 707 s each on 16 vCPUs (AMD EPYC, Intel Xeon)."]}